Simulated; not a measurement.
{"formula": "Y3Sb2Se", "space_group": "Immm", "property": "Bader charges", "method": {"name": "r²SCAN+rVV10, with Bader's analysis of the density", "program": "our DFT code", "known_error": "In our tests on over 100 crystals, our DFT code's and VASP's mean charges of an element differed by 0.01 e in the median, and by about 0.3 e at most, in perchlorates, where our DFT code's match a calculation with all the electrons."}, "notes": ["A Bader charge is not an oxidation state: in a salt it's usually smaller, and in an alloy it also counts how the atoms share the space.", "Our own script averages the atoms' charges, and gives any maximum of the density on a bond between two like atoms of a non-metal or metalloid to those atoms.", "Electrons between the atoms, as in an electride, count as an atom's unless the density has a maximum there.", "The values leave out spin–orbit coupling."], "values": {"mean_charges_e": {"Y": 1.73, "Sb": -1.83, "Se": -1.54}, "mean_basin_volumes_Å3": {"Y": 16.6, "Sb": 41.0, "Se": 34.0}}, "structure": {"cell": {"a": 4.276, "b": 6.056, "c": 12.797}, "sites": [["Y", "2a", 0, 0, 0], ["Y", "4i", 0, 0, 0.3382], ["Sb", "4j", 0.5, 0, 0.1683], ["Se", "2d", 0.5, 0, 0.5]], "relaxed_in": "r²SCAN+rVV10", "starting_structure": "a calculated one from the Open Quantum Materials Database"}, "ground_state": {"method": "r²SCAN+rVV10", "program": "our DFT code", "energy_above_hull_meV_per_atom": 0, "magnetic_order": "none"}, "run_times": {"this_property": ["Our DFT code, r²SCAN+rVV10 single point with Bader charges (6 atoms, 540 k-points): 24 s on 4 vCPUs (AMD EPYC)."]}}